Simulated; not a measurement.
{"formula": "NiPd6In", "space_group": "P4/mmm", "property": "orbital make-up of the electronic states", "method": {"name": "r²SCAN, with Löwdin's projections of the states", "program": "our DFT code", "known_error": "In our tests on 61 crystals, our DFT code and VASP agreed within 0.05 eV on a centre and 1 point on a share nine times in ten, but another choice of orbitals often changes a share by 10 to 60% of itself, and typically moves a centre by 0.1 eV, or by 0.3 for an early metal's d and 0.7 for a metal's p."}, "notes": ["Our DFT code projects the states on free atoms' orbitals, made orthogonal by Löwdin's method, and our own script averages over energy, so counts and shares are approximate.", "A shell's centre is the mean energy of the middle 80% of its filled states, over all its element's atoms, and its marks are the means around their 10% and 90% points. Its count includes its share of the bonds, so a formally empty shell has one too.", "Energies are from the Fermi level, and states are counted down to −12 eV, or −17 for In 5s and In 5p. A shell may have gaps between its marks, so its centre is a mean and needn't be a level. Weight in a distant band can pull a mark far out, and the centre too.", "Densities of states are of both spins, and are converged to about 5%, except beside narrow peaks and in dips. Those at the Fermi level are averaged over about 0.1 eV, so beside a steep edge they take in its tail.", "The rest of the states lies in shells that aren't named, such as most elements' outer s, or in no orbital, as between the atoms. Most metals' empty p shells aren't projected on, so their neighbours' counts and shares take in part of that weight.", "These states are calculated without spin–orbit coupling, which would split In 5p.", "The remaining notes are on the crystal's structure and ground state.", "r²SCAN can give a metal moments that are too large, or that the real one lacks, and can choose the wrong order."], "caution": "The crystal's structure or ground state is in some doubt; see the notes after the results.", "values": {"filled_shells": {"Ni 3d": {"electrons_per_atom": 8.6, "centre_eV": -2.27, "lower_mark_eV": -4.1, "upper_mark_eV": -0.7}, "Pd 4d": {"electrons_per_atom": 9.3, "centre_eV": -2.68, "lower_mark_eV": -4.6, "upper_mark_eV": -0.8}, "In 5s": {"electrons_per_atom": 1.1, "centre_eV": -6.26, "lower_mark_eV": -8.0, "upper_mark_eV": -1.2}, "In 5p": {"electrons_per_atom": 2.0, "centre_eV": -3.73, "lower_mark_eV": -5.8, "upper_mark_eV": -1.1}}, "states_at_the_fermi_level_per_eV_per_atom": 1.0, "mean_states_per_eV_per_atom_in_ranges_from_the_fermi_level": {"−1.5 to 0 eV": 1.48, "−0.3 to 0 eV": 1.05, "0 to 0.3 eV": 0.83, "0 to 1.5 eV": 0.42}, "shares_at_the_fermi_level_percent": {"Pd 4d": 67, "Ni 3d": 21, "In 5p": 2, "In 5s": 1, "the rest": 9}, "states_at_the_fermi_level_per_eV_per_atom_of_its_element": {"Ni 3d": 1.66, "Pd 4d": 0.89, "In 5s": 0.12, "In 5p": 0.19}}, "structure": {"cell": {"a": 3.938, "c": 7.756}, "sites": [["Ni", "1a", 0, 0, 0], ["Pd", "1c", 0.5, 0.5, 0], ["Pd", "1d", 0.5, 0.5, 0.5], ["Pd", "4i", 0, 0.5, 0.2381], ["In", "1b", 0, 0, 0.5]], "relaxed_in": "r²SCAN", "starting_structure": "a calculated one from the Alexandria database"}, "ground_state": {"method": "r²SCAN", "program": "our DFT code", "energy_above_hull_meV_per_atom": 57, "magnetic_order": "ferromagnetic", "kind_of_order_is_decided_in_this_method": false}, "notes_on_the_results": {"notes": ["Within 1.5 eV of the Fermi level the density of states, per eV and atom and averaged over about 0.1 eV, is highest (2.26) at the lower end of that range. Within 1.5 eV of the Fermi level it is lowest (0.19) at the upper end of that range.", "The remaining notes are on the crystal's structure and ground state.", "The magnetic order is undecided, since the lowest states are too close to rank with confidence.", "A distortion to a lower symmetry strains the crystal by up to 0.3% and shifts atoms by up to 0.02 Å, which is averaged out in the structure that is given."]}, "run_times": {"this_property": ["Our DFT code, r²SCAN single point with density of states (16 atoms, 225 k-points, 1,377-point k-mesh for the density of states, spin-polarised): 2.5 min on 16 vCPUs (AMD EPYC).", "Our DFT code, r²SCAN single point with density of states (16 atoms, 686 k-points, 1,377-point k-mesh for the density of states, spin-polarised): 17 min on 32 vCPUs (Intel Xeon).", "Our DFT code, r²SCAN single point with density of states, with its SCF unconverged (16 atoms, 686 k-points, 1,377-point k-mesh for the density of states, spin-polarised): 8.5 min on 16 vCPUs (AMD EPYC).", "Together these used 12 vCPU-hours."]}}